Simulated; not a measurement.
{"formula": "BiZnF5", "space_group": "C2/c", "property": "spin–orbit splittings at the band edges", "method": {"name": "r²SCAN with spin–orbit coupling", "program": "dft", "known_error": "In our tests on 11 semiconductors with no atom heavier than tellurium, r²SCAN's split-off energies were typically 5% under the measured ones (in Carrier and Wei, arXiv:cond-mat/0403409), while its gaps are usually too narrow, and its spin splittings have had only one test against measurement (Sakano et al., arXiv:1205.3005)."}, "notes": ["The bands, and so the gap, were made self-consistent with spin–orbit coupling, with no atom moved.", "The crystal has an inversion, which with time reversal keeps every level twofold, so no band's spins are split.", "Coordinates of k are in the reciprocal axes of the conventional cell.", "The remaining notes are on the crystal's structure and ground state.", "Without spin–orbit coupling, the gap in r²SCAN of a compound of Pb, Bi or Po can be far wider than the real one, as it is in PbTe and Bi₂Te₃.", "With spin–orbit coupling a gap in r²SCAN is usually too narrow, so it needn't be nearer the real one than the gap without."], "values": {"r²SCAN_gap_without_the_coupling_eV": 4.3, "r²SCAN_gap_with_the_coupling_eV": 3.66, "valence_top_at": "zone-boundary point k = (1, 0, 0)", "conduction_bottom_at": "zone-boundary point k = (0.5, 0.5, 0)", "valence_spin_splitting_meV": 0, "valence_spin_splitting_coefficient_α_eV_Å": 0, "conduction_spin_splitting_meV": 0, "conduction_spin_splitting_coefficient_α_eV_Å": 0}, "structure": {"cell": {"a": 9.204, "b": 6.627, "c": 8.488, "beta": 118.14}, "sites": [["Bi", "4a", 0, 0, 0], ["Zn", "4e", 0, 0.4853, 0.25], ["F", "4e", 0, 0.1443, 0.25], ["F", "8f", 0.0384, 0.3179, 0.9395], ["F", "8f", 0.2302, 0.4362, 0.3366]], "relaxed_in": "r²SCAN", "starting_structure": "a calculated one from the Materials Project"}, "ground_state": {"method": "r²SCAN", "program": "dft", "energy_above_hull_meV_per_atom": 137, "magnetic_order": "none"}, "notes_on_the_results": {"notes": ["Without the coupling, neither edge is a threefold level that lies clear of the other bands, so no split-off energy is given.", "The remaining notes are on the crystal's structure and ground state.", "Another structure of this formula, one from the Materials Project in space group C2/c too but with its atoms arranged differently, lies 76 meV per atom below the crystal."]}, "run_times": {"this_property": ["r²SCAN+SOC single point with band energies (14 atoms, 48 k-points, with a search for the band edges over many further k-points): 14 s on 16 vCPUs (Intel Xeon)."]}}